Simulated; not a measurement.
{"formula": "La3Pt4P4", "space_group": "Immm", "property": "relaxed structure and formation energy", "method": {"name": "r²SCAN", "program": "our DFT code", "known_error": "On compounds other than oxides and halides in our tests, it missed measured formation enthalpies by 0.06 eV per atom and volumes by 1.6% on average. Its competing phases and elements may have used any of our builds. Put on one zero, their energies agreed within 0.13 meV per atom in nine of ten, but about one magnetic run in fifty ended in another state."}, "notes": ["The values with spin–orbit coupling rest on a further run, with no atom moved. All the others leave it out. In our tests on six compounds, our DFT code and VASP differed by 0.01 eV per atom on average in the coupling's effect on the formation energy.", "The hull is built from a list of measured and predicted phases of these elements, in the same method. Most of those were relaxed by a learned potential and then loosely by DFT, which in a few left the potential's cell as it was.", "In our tests the cohesive energies of 22 transition metals missed by 0.4 eV per atom on average, and a compound carries its elements' errors in proportion.", "The states at the Fermi level are averaged over about 0.1 eV.", "A label such as La1 counts that element's sites, in the structure's order.", "The formation energy is relative to double hcp La, fcc Pt and black P (measured enthalpies usually start from red P or else from white P, which lies higher).", "Our list of phases has no other structure of this formula, so none was compared."], "values": {"formation_energy_eV_per_atom": -1.312, "energy_above_hull_meV_per_atom": 95, "cohesive_energy_eV_per_atom": 5.68, "band_gap_eV": 0.0, "states_at_fermi_level_per_eV_per_atom": 0.33, "unenhanced_sommerfeld_coefficient_mJ_per_K2_per_mol_of_atoms": 0.77, "density_g_per_cm3": 10.15, "volume_Å3_per_atom": 19.66, "magnetic_order": "none", "formation_energy_with_spin_orbit_eV_per_atom": -1.294, "band_gap_with_spin_orbit_eV": 0.0, "states_at_fermi_level_with_spin_orbit_per_eV_per_atom": 0.35, "dimensions_of_bonding": 3, "is_polar": false, "nearest_neighbours_Å": {"P–P": 2.35, "Pt–P": 2.38, "La–Pt": 3.15, "La–P": 3.18}, "neighbours": {"La1": "4 Pt at 3.15 Å and 8 P at 3.21 Å", "La2": "6 P (4 at 3.18 and 2 at 3.23 Å) and 8 Pt (2 at 3.18, 4 at 3.25 and 2 at 3.31 Å) [LaP₆ trigonal prism; 1 more P at 3.84 Å]", "Pt1": "4 P (2 at 2.45 and 2 at 2.60 Å), 4 Pt at 2.99 Å and 4 La (2 at 3.18 and 2 at 3.31 Å) [PtP₄ tetrahedron, angles 107 to 117°]", "Pt2": "3 P at 2.38 Å and 6 La (2 at 3.15 and 4 at 3.25 Å) [PtP₃ trigonal plane]", "P1": "1 P at 2.35 Å, 2 Pt at 2.38 Å and 6 La (4 at 3.21 and 2 at 3.23 Å)", "P2": "5 Pt (1 at 2.38, 2 at 2.45 and 2 at 2.60 Å) and 4 La at 3.18 Å"}, "lowest_mixture_of_other_formulas": [{"formula": "LaPtP", "space_group": "P6_3/mmc", "share_of_atoms": 0.636, "formation_energy_eV_per_atom": -1.553, "structure_is_from": "the Materials Project"}, {"formula": "La2Pt4P3", "space_group": "I-4m2", "share_of_atoms": 0.273, "formation_energy_eV_per_atom": -1.27, "structure_is_by_analogy": true}, {"formula": "PtP2", "space_group": "Pa-3", "share_of_atoms": 0.091, "formation_energy_eV_per_atom": -0.794, "structure_is_from": "the Materials Project"}], "energy_above_that_mixture_meV_per_atom": 95}, "structure": {"cell": {"a": 4.174, "b": 4.27, "c": 24.266}, "sites": [["La", "2a", 0, 0, 0], ["La", "4j", 0.5, 0, 0.1484], ["Pt", "4i", 0, 0, 0.2543], ["Pt", "4j", 0.5, 0, 0.4048], ["P", "4i", 0, 0, 0.4517], ["P", "4j", 0.5, 0, 0.3068]], "relaxed_in": "r²SCAN", "before_relaxation": {"source": "a calculated one from the Open Quantum Materials Database", "space_group": "Immm", "cell": {"a": 4.202, "b": 4.262, "c": 24.268}, "sites": [["La", "2a", 0, 0, 0], ["La", "4j", 0.5, 0, 0.1477], ["Pt", "4i", 0, 0, 0.2512], ["Pt", "4j", 0.5, 0, 0.4043], ["P", "4i", 0, 0, 0.4517], ["P", "4j", 0.5, 0, 0.3059]]}}, "notes_on_the_results": {"notes": ["DFT reaches this structure both by itself and after a learned potential has taken the relaxation's first steps. No distortion of lower symmetry was looked for, except any that an order of spins or orbitals brings, so the crystal may be unstable against one.", "Through its 8 P, La1 shares faces with 4 La, edges with 8 La and 4 Pt, and corners with 8 La and 8 Pt. Through its 6 P, La2 shares faces with 2 La, edges with 4 La and 8 Pt, and corners with 8 La (La–P–La 136 to 140°) and 8 Pt. Through its 4 P, Pt1 shares edges with 4 La and 4 Pt, and corners with 8 La and 8 Pt (Pt–P–Pt 110 to 125°). Through its 3 P, Pt2 shares edges with 6 La, and corners with 4 La and 6 Pt (Pt–P–Pt 121 to 125°).", "No lower state came from starting with parallel or opposed spins."]}, "run_times": {"relaxation_and_ground_state": ["The learned potential PET-MAD, first guess at the structure, which DFT may not use (11 atoms): 15 s on 4 vCPUs (AMD EPYC).", "Our DFT code, r²SCAN single point, 9 runs (11 atoms): from 9 s (49 k-points, spin-polarised) to 30 s (400 k-points) on 4 vCPUs (AMD EPYC), summing to 2.8 min.", "Our DFT code, r²SCAN single point, 4 runs (22 atoms, spin-polarised, light settings): from 18 s (72 k-points) to 26 s (100 k-points) on 16 vCPUs (AMD EPYC), summing to 89 s.", "Our DFT code, r²SCAN relaxation (11 atoms, 200 k-points, 7 steps): 18 s on 16 vCPUs (AMD EPYC).", "Our DFT code, r²SCAN relaxation (11 atoms, 80 k-points, 6 steps): 19 s on 4 vCPUs (AMD EPYC).", "Our DFT code, r²SCAN single point with band energies (11 atoms, 200 k-points, bands at 174 k-points): 14 s on 16 vCPUs (AMD EPYC).", "Our DFT code, r²SCAN single point with density of states (11 atoms, 147 k-points, 1,176-point k-mesh for the density of states): 14 s on 16 vCPUs (AMD EPYC).", "Our DFT code, r²SCAN+SOC single point with density of states (11 atoms, 147 k-points, 1,176-point k-mesh for the density of states): 45 s on 16 vCPUs (AMD EPYC).", "Together these used 61 vCPU-minutes."]}}